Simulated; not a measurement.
{"series": "On NiCl₂(10-14), one Ni atom takes one SCH₃ after another", "what_changes": "their number", "about": "These values are gathered from the members' own records, and the series may have further members that aren't given here. A pair of members is compared in the methods that have both. The methods disagree on it if two put it in opposite orders, each by more than any stated margin, and it's otherwise too close to tell if one is within that margin. Signs are counted likewise. A percentage is null where the mean size is within the margin. Agreement between methods doesn't show that they're right.", "quantities": [{"quantity": "the energy to take up the last ligand from its acid, in eV", "methods_and_checks": ["A model of a step in thermal atomic layer etching. Materials and reagents are varied systematically, so this pair needn't be a known or workable etch. Each value is the energy of its equation's right side less the left, so a large positive one is a very unfavourable step. What isn't in square brackets is a gas. Each gas is the one written molecule, though some would condense or form dimers, as those of Al and Ga do strongly. Plane-wave PAW DFT, with no zero-point terms. Learned potentials proposed the structures, r²SCAN+rVV10 converged them, and any other method is a single point on those. RPBE has no dispersion term, so can put a state that dispersion binds, as it does a large adsorbed molecule, far too high. This sort missed our check against the temperatures at which chlorosilanes and TiCl₄ begin to etch fluoride powders, which tests only an order. Over 17 cases, the energy of an atom's whole removal from one flat face in r²SCAN+rVV10 put 28 of 38 like pairs (74%) in the measured order, where the mark was 75% and chance gives 50%. Those cases rest on seven slabs, and no other ligand or sort of surface was tested. With two or more ligands on the atom, one search alone can miss a far lower form. "], "members": [{"member": "1", "note": "[surface] + CH₃SH → [Ni with 1 SCH₃] + HCl.", "r²SCAN+rVV10": 0.02, "HSE06-D3(BJ)": 0.0, "rev-vdW-DF2": -0.15, "RPBE": 0.23, "ωB97M-V": 0.16}, {"member": "2", "note": "[Ni with 1 SCH₃] + CH₃SH → [Ni with 2 SCH₃] + HCl. rev-vdW-DF2 is less sure here.", "r²SCAN+rVV10": 0.12, "HSE06-D3(BJ)": 0.09, "rev-vdW-DF2": -0.06, "RPBE": 0.36}], "agreement": {"margin": 0.03, "all methods but RPBE": {"on_each_member's_sign": {"agree": 0, "disagree": 2}, "on_each_pair's_order": {"agree": 1, "disagree": 0}}, "all methods": {"on_each_member's_sign": {"agree": 0, "disagree": 2}, "on_each_pair's_order": {"agree": 1, "disagree": 0}}, "HSE06-D3(BJ) against r²SCAN+rVV10": {"on_each_member's_sign": {"agree": 1, "disagree": 0, "too_close_to_tell": 1}, "on_each_pair's_order": {"agree": 1, "disagree": 0}, "mean_difference": -0.025, "mean_absolute_difference_as_percent_of_the_mean_size": 35.7, "mean_absolute_difference_in_changes_between_members_as_percent_of_their_mean_size": 10.0}, "rev-vdW-DF2 against r²SCAN+rVV10": {"on_each_member's_sign": {"agree": 0, "disagree": 1, "too_close_to_tell": 1}, "on_each_pair's_order": {"agree": 1, "disagree": 0}, "mean_difference": -0.175, "mean_absolute_difference_as_percent_of_the_mean_size": 250.0, "mean_absolute_difference_in_changes_between_members_as_percent_of_their_mean_size": 10.0}, "RPBE against r²SCAN+rVV10": {"on_each_member's_sign": {"agree": 1, "disagree": 0, "too_close_to_tell": 1}, "on_each_pair's_order": {"agree": 1, "disagree": 0}, "mean_difference": 0.225, "mean_absolute_difference_as_percent_of_the_mean_size": 321.4, "mean_absolute_difference_in_changes_between_members_as_percent_of_their_mean_size": 30.0}}}, {"quantity": "the energy for the atom to leave with its ligands, in eV", "methods_and_checks": ["A model of a step in thermal atomic layer etching. Materials and reagents are varied systematically, so this pair needn't be a known or workable etch. Each value is the energy of its equation's right side less the left, so a large positive one is a very unfavourable step. What isn't in square brackets is a gas. Each gas is the one written molecule, though some would condense or form dimers, as those of Al and Ga do strongly. Plane-wave PAW DFT, with no zero-point terms. Learned potentials proposed the structures, r²SCAN+rVV10 converged them, and any other method is a single point on those. RPBE has no dispersion term, so can put a state that dispersion binds, as it does a large adsorbed molecule, far too high. This sort missed our check against the temperatures at which chlorosilanes and TiCl₄ begin to etch fluoride powders, which tests only an order. Over 17 cases, the energy of an atom's whole removal from one flat face in r²SCAN+rVV10 put 28 of 38 like pairs (74%) in the measured order, where the mark was 75% and chance gives 50%. Those cases rest on seven slabs, and no other ligand or sort of surface was tested. With two or more ligands on the atom, one search alone can miss a far lower form. "], "members": [{"member": "1", "note": "[Ni with 1 SCH₃] → [vacancy] + NiCl(SCH₃).", "r²SCAN+rVV10": 3.71, "HSE06-D3(BJ)": 3.7, "rev-vdW-DF2": 3.1, "RPBE": 1.39, "ωB97M-V": 3.79}, {"member": "2", "note": "[Ni with 2 SCH₃] → [vacancy] + Ni(SCH₃)₂. In r²SCAN+rVV10 another spin of Ni(SCH₃)₂ lies within 0.3 eV, which the other methods didn't calculate and may prefer. RPBE and rev-vdW-DF2 are less sure here.", "r²SCAN+rVV10": 4.04, "HSE06-D3(BJ)": 4.03, "rev-vdW-DF2": 3.6, "RPBE": 1.47}], "agreement": {"margin": 0.03, "all methods but RPBE": {"on_each_member's_sign": {"agree": 2, "disagree": 0}, "on_each_pair's_order": {"agree": 1, "disagree": 0}}, "all methods": {"on_each_member's_sign": {"agree": 2, "disagree": 0}, "on_each_pair's_order": {"agree": 1, "disagree": 0}}, "HSE06-D3(BJ) against r²SCAN+rVV10": {"on_each_member's_sign": {"agree": 2, "disagree": 0}, "on_each_pair's_order": {"agree": 1, "disagree": 0}, "mean_difference": -0.01, "mean_absolute_difference_as_percent_of_the_mean_size": 0.3, "mean_absolute_difference_in_changes_between_members_as_percent_of_their_mean_size": 0.0}, "rev-vdW-DF2 against r²SCAN+rVV10": {"on_each_member's_sign": {"agree": 2, "disagree": 0}, "on_each_pair's_order": {"agree": 1, "disagree": 0}, "mean_difference": -0.525, "mean_absolute_difference_as_percent_of_the_mean_size": 13.5, "mean_absolute_difference_in_changes_between_members_as_percent_of_their_mean_size": 51.5}, "RPBE against r²SCAN+rVV10": {"on_each_member's_sign": {"agree": 2, "disagree": 0}, "on_each_pair's_order": {"agree": 1, "disagree": 0}, "mean_difference": -2.45, "mean_absolute_difference_as_percent_of_the_mean_size": 63.1, "mean_absolute_difference_in_changes_between_members_as_percent_of_their_mean_size": 75.8}}}, {"quantity": "the energy of the whole removal from this site, in eV", "methods_and_checks": ["A model of a step in thermal atomic layer etching. Materials and reagents are varied systematically, so this pair needn't be a known or workable etch. Each value is the energy of its equation's right side less the left, so a large positive one is a very unfavourable step. What isn't in square brackets is a gas. Each gas is the one written molecule, though some would condense or form dimers, as those of Al and Ga do strongly. Plane-wave PAW DFT, with no zero-point terms. Learned potentials proposed the structures, r²SCAN+rVV10 converged them, and any other method is a single point on those. RPBE has no dispersion term, so can put a state that dispersion binds, as it does a large adsorbed molecule, far too high. This sort missed our check against the temperatures at which chlorosilanes and TiCl₄ begin to etch fluoride powders, which tests only an order. Over 17 cases, the energy of an atom's whole removal from one flat face in r²SCAN+rVV10 put 28 of 38 like pairs (74%) in the measured order, where the mark was 75% and chance gives 50%. Those cases rest on seven slabs, and no other ligand or sort of surface was tested. With two or more ligands on the atom, one search alone can miss a far lower form. "], "members": [{"member": "1", "note": "[surface] + CH₃SH → [vacancy] + NiCl(SCH₃) + HCl.", "r²SCAN+rVV10": 3.73, "HSE06-D3(BJ)": 3.7, "rev-vdW-DF2": 2.95, "RPBE": 1.62, "ωB97M-V": 3.95}, {"member": "2", "note": "[surface] + 2 CH₃SH → [vacancy] + Ni(SCH₃)₂ + 2 HCl. In r²SCAN+rVV10 another spin of Ni(SCH₃)₂ lies within 0.3 eV, which the other methods didn't calculate and may prefer. RPBE and rev-vdW-DF2 are less sure here.", "r²SCAN+rVV10": 4.18, "HSE06-D3(BJ)": 4.12, "rev-vdW-DF2": 3.39, "RPBE": 2.06, "ωB97M-V": 4.45}], "agreement": {"margin": 0.03, "all methods but RPBE": {"on_each_member's_sign": {"agree": 2, "disagree": 0}, "on_each_pair's_order": {"agree": 1, "disagree": 0}}, "all methods": {"on_each_member's_sign": {"agree": 2, "disagree": 0}, "on_each_pair's_order": {"agree": 1, "disagree": 0}}, "HSE06-D3(BJ) against r²SCAN+rVV10": {"on_each_member's_sign": {"agree": 2, "disagree": 0}, "on_each_pair's_order": {"agree": 1, "disagree": 0}, "mean_difference": -0.045, "mean_absolute_difference_as_percent_of_the_mean_size": 1.1, "mean_absolute_difference_in_changes_between_members_as_percent_of_their_mean_size": 6.7}, "rev-vdW-DF2 against r²SCAN+rVV10": {"on_each_member's_sign": {"agree": 2, "disagree": 0}, "on_each_pair's_order": {"agree": 1, "disagree": 0}, "mean_difference": -0.785, "mean_absolute_difference_as_percent_of_the_mean_size": 19.8, "mean_absolute_difference_in_changes_between_members_as_percent_of_their_mean_size": 2.2}, "ωB97M-V against r²SCAN+rVV10": {"on_each_member's_sign": {"agree": 2, "disagree": 0}, "on_each_pair's_order": {"agree": 1, "disagree": 0}, "mean_difference": 0.245, "mean_absolute_difference_as_percent_of_the_mean_size": 6.2, "mean_absolute_difference_in_changes_between_members_as_percent_of_their_mean_size": 11.1}, "RPBE against r²SCAN+rVV10": {"on_each_member's_sign": {"agree": 2, "disagree": 0}, "on_each_pair's_order": {"agree": 1, "disagree": 0}, "mean_difference": -2.11, "mean_absolute_difference_as_percent_of_the_mean_size": 53.5, "mean_absolute_difference_in_changes_between_members_as_percent_of_their_mean_size": 2.2}}}, {"quantity": "the energy of the whole removal from the bulk crystal, in eV", "methods_and_checks": ["A model of a step in thermal atomic layer etching. Materials and reagents are varied systematically, so this pair needn't be a known or workable etch. Each value is the energy of its equation's right side less the left, so a large positive one is a very unfavourable step. What isn't in square brackets is a gas. Each gas is the one written molecule, though some would condense or form dimers, as those of Al and Ga do strongly. Plane-wave PAW DFT, with no zero-point terms. Learned potentials proposed the structures, r²SCAN+rVV10 converged them, and any other method is a single point on those. RPBE has no dispersion term, so can put a state that dispersion binds, as it does a large adsorbed molecule, far too high. This sort missed our check against the temperatures at which chlorosilanes and TiCl₄ begin to etch fluoride powders, which tests only an order. Over 17 cases, the energy of an atom's whole removal from one flat face in r²SCAN+rVV10 put 28 of 38 like pairs (74%) in the measured order, where the mark was 75% and chance gives 50%. Those cases rest on seven slabs, and no other ligand or sort of surface was tested. With two or more ligands on the atom, one search alone can miss a far lower form. "], "members": [{"member": "1", "note": "[Ni's share of the crystal] + CH₃SH → NiCl(SCH₃) + HCl.", "r²SCAN+rVV10": 2.92, "HSE06-D3(BJ)": 2.96, "rev-vdW-DF2": 2.23, "RPBE": 1.12, "ωB97M-V": 3.11}, {"member": "2", "note": "[Ni's share of the crystal] + 2 CH₃SH → Ni(SCH₃)₂ + 2 HCl. In r²SCAN+rVV10 another spin of Ni(SCH₃)₂ lies within 0.3 eV, which the other methods didn't calculate and may prefer. RPBE is less sure here.", "r²SCAN+rVV10": 3.37, "HSE06-D3(BJ)": 3.38, "rev-vdW-DF2": 2.67, "RPBE": 1.56, "ωB97M-V": 3.61}], "agreement": {"margin": 0.03, "all methods but RPBE": {"on_each_member's_sign": {"agree": 2, "disagree": 0}, "on_each_pair's_order": {"agree": 1, "disagree": 0}}, "all methods": {"on_each_member's_sign": {"agree": 2, "disagree": 0}, "on_each_pair's_order": {"agree": 1, "disagree": 0}}, "HSE06-D3(BJ) against r²SCAN+rVV10": {"on_each_member's_sign": {"agree": 2, "disagree": 0}, "on_each_pair's_order": {"agree": 1, "disagree": 0}, "mean_difference": 0.025, "mean_absolute_difference_as_percent_of_the_mean_size": 0.8, "mean_absolute_difference_in_changes_between_members_as_percent_of_their_mean_size": 6.7}, "rev-vdW-DF2 against r²SCAN+rVV10": {"on_each_member's_sign": {"agree": 2, "disagree": 0}, "on_each_pair's_order": {"agree": 1, "disagree": 0}, "mean_difference": -0.695, "mean_absolute_difference_as_percent_of_the_mean_size": 22.1, "mean_absolute_difference_in_changes_between_members_as_percent_of_their_mean_size": 2.2}, "ωB97M-V against r²SCAN+rVV10": {"on_each_member's_sign": {"agree": 2, "disagree": 0}, "on_each_pair's_order": {"agree": 1, "disagree": 0}, "mean_difference": 0.215, "mean_absolute_difference_as_percent_of_the_mean_size": 6.8, "mean_absolute_difference_in_changes_between_members_as_percent_of_their_mean_size": 11.1}, "RPBE against r²SCAN+rVV10": {"on_each_member's_sign": {"agree": 2, "disagree": 0}, "on_each_pair's_order": {"agree": 1, "disagree": 0}, "mean_difference": -1.8, "mean_absolute_difference_as_percent_of_the_mean_size": 57.4, "mean_absolute_difference_in_changes_between_members_as_percent_of_their_mean_size": 2.2}}}]}